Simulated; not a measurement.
{"material": "amorphous Zr₀.₇La₀.₃O₁.₈₅ on GaN", "family": "amorphous insulators on GaN and silicon carbide", "design": {"channel": "GaN", "host": "Zr", "guest": "La", "share": 0.3, "nitrogen": 0}, "what": "one periodic stack of amorphous Zr₀.₇La₀.₃O₁.₈₅ and GaN(0001), with two interfaces", "formula": "Ga120La10Zr24H18N120O72", "method": "Quenched from the melt with the learned potential PET-MAD, and partly relaxed in r²SCAN with the channel's inner planes held. The barriers use this stack's line-up, HSE06 edges for the channel, and dielectric-dependent PBE0 edges for the vibrating glass. The channel is two mirrored halves, whose backs are capped with hydrogen and face each other across a gap.", "check_against_measurements": {"summary": "Barriers for holes were compared with 18 photoemission values from three groups, mostly of simple oxides on GaN. A change of insulator within one group's values was 0.63 eV off, against 1.03 eV for predicting no change, but among the metal oxides alone it was hardly better than predicting no change. Barriers for electrons failed the same check (1.6 eV off, no better than no change), and oxynitrides, the interface's own dipole and the other properties are unchecked.", "properties": {"barrier for holes": {"bar": "missed, with an error in a change of 0.63 eV, where 0.5 was allowed and predicting no change gives 1.03", "least_change_taken_as_resolved": "0.65 eV"}}, "failed": {"barrier for electrons": "an error in a change of 1.63 eV, against a bar of 0.50 and 1.60 for predicting no change"}}, "known_limit": "Against 12 measured cases on GaN and SiC, ten of this method's conduction edges were within about 0.8 eV, as often high as low. MgO's was about 3 eV too low, and that of an oxide of Al and Ti 1.5 eV too high. So a change in the barrier for electrons between insulators was no better than predicting none.", "caveats": ["By our own rule, a cell is partly crystallised if its cations' strongest Bragg peak is over half a perfect crystal's. Glassy ones have 0.15 to 0.4 of it, and some lie between.", "The hybrid's gaps of these glasses can miss those of real films by about 2 eV either way. Silica's is 9.9 eV against a measured 8.9 (Afanas'ev and Stesmans, 2000), and MgO's barriers on GaN are 2.3 eV for holes and 0.1 for electrons, against a measured 1.2 and 2.8 (Supardan and colleagues, 2019)."], "against_photoemission": "This very pair wasn't compared. In the check's ZrO₂ on GaN, the insulator's conduction edge over the channel's valence edge is 0.32 eV below one group's measured value, and the barrier for holes is 0.75 eV above one group's measured value. This design may miss by another amount.", "quench_ps": 13.8, "partly_crystallised": false, "strongest_bragg_peak_of_the_cations": 0.403, "barriers_ev": {"electrons": 1.027, "holes": 1.547}, "r2scan_gap_at_one_k_point_ev": 2.427, "largest_force_left_ev_angstrom": 0.442, "structure_from_learned_potential": {"lattice_angstrom": [[9.567, 5.524, 0.0], [-9.567, 5.524, 0.0], [0.0, 0.0, 44.911]], "sites_fractional": [["Ga", 0.0043, 0.5022, 0.6235], ["Ga", 0.1755, 0.832, 0.6213], ["Ga", 0.9995, 0.0046, 0.6216], ["Ga", 0.1704, 0.3345, 0.6274], ["Ga", 0.3373, 0.6666, 0.6242], ["Ga", 0.3247, 0.1556, 0.6255], ["Ga", 0.5044, 0.4962, 0.6248], ["Ga", 0.6668, 0.8339, 0.6256], ["Ga", 0.5036, 0.006, 0.6246], ["Ga", 0.6752, 0.3368, 0.6236], ["Ga", 0.8473, 0.6783, 0.629], ["Ga", 0.8377, 0.1707, 0.6252], ["N", 0.1708, 0.6641, 0.609], ["N", 0.3379, 0.0005, 0.609], ["N", 0.1687, 0.1707, 0.6099], ["N", 0.3373, 0.4987, 0.6113], ["N", 0.5012, 0.8356, 0.6107], ["N", 0.4996, 0.3257, 0.6116], ["N", 0.6736, 0.6685, 0.6127], ["N", 0.8303, 0.001, 0.6102], ["N", 0.6734, 0.1703, 0.6098], ["N", 0.8394, 0.509, 0.6111], ["N", 0.0088, 0.8396, 0.61], ["N", 0.0043, 0.3347, 0.611], ["Ga", 0.1673, 0.6659, 0.5661], ["Ga", 0.3345, 0.0009, 0.5663], ["Ga", 0.1677, 0.1681, 0.5668], ["Ga", 0.3333, 0.4991, 0.5675], ["Ga", 0.5001, 0.8338, 0.5672], ["Ga", 0.4995, 0.3317, 0.5675], ["Ga", 0.6684, 0.6672, 0.5681], ["Ga", 0.832, 0.0002, 0.5667], ["Ga", 0.6678, 0.167, 0.5668], ["Ga", 0.8343, 0.5022, 0.5674], ["Ga", 0.0003, 0.8333, 0.5668], ["Ga", 0.0008, 0.333, 0.5673], ["N", 0.0, 0.5, 0.5527], ["N", 0.1667, 0.8333, 0.5527], ["N", 0.0, 0.0, 0.5527], ["N", 0.1667, 0.3333, 0.5527], ["N", 0.3333, 0.6667, 0.5527], ["N", 0.3333, 0.1667, 0.5527], ["N", 0.5, 0.5, 0.5527], ["N", 0.6667, 0.8333, 0.5527], ["N", 0.5, 0.0, 0.5527], ["N", 0.6667, 0.3333, 0.5527], ["N", 0.8333, 0.6667, 0.5527], ["N", 0.8333, 0.1667, 0.5527], ["Ga", 0.0, 0.5, 0.5091], ["Ga", 0.1667, 0.8333, 0.5091], ["Ga", 0.0, 0.0, 0.5091], ["Ga", 0.1667, 0.3333, 0.5091], ["Ga", 0.3333, 0.6667, 0.5091], ["Ga", 0.3333, 0.1667, 0.5091], ["Ga", 0.5, 0.5, 0.5091], ["Ga", 0.6667, 0.8333, 0.5091], ["Ga", 0.5, 0.0, 0.5091], ["Ga", 0.6667, 0.3333, 0.5091], ["Ga", 0.8333, 0.6667, 0.5091], ["Ga", 0.8333, 0.1667, 0.5091], ["N", 0.1667, 0.6667, 0.4948], ["N", 0.3333, 1.0, 0.4948], ["N", 0.1667, 0.1667, 0.4948], ["N", 0.3333, 0.5, 0.4948], ["N", 0.5, 0.8333, 0.4948], ["N", 0.5, 0.3333, 0.4948], ["N", 0.6667, 0.6667, 0.4948], ["N", 0.8333, 1.0, 0.4948], ["N", 0.6667, 0.1667, 0.4948], ["N", 0.8333, 0.5, 0.4948], ["N", 0.0, 0.8333, 0.4948], ["N", 1.0, 0.3333, 0.4948], ["Ga", 0.1667, 0.6667, 0.4512], ["Ga", 0.3333, 1.0, 0.4512], ["Ga", 0.1667, 0.1667, 0.4512], ["Ga", 0.3333, 0.5, 0.4512], ["Ga", 0.5, 0.8333, 0.4512], ["Ga", 0.5, 0.3333, 0.4512], ["Ga", 0.6667, 0.6667, 0.4512], ["Ga", 0.8333, 1.0, 0.4512], ["Ga", 0.6667, 0.1667, 0.4512], ["Ga", 0.8333, 0.5, 0.4512], ["Ga", 0.0, 0.8333, 0.4512], ["Ga", 1.0, 0.3333, 0.4512], ["N", 0.0, 0.5, 0.437], ["N", 0.1667, 0.8333, 0.437], ["N", 0.0, 0.0, 0.437], ["N", 0.1667, 0.3333, 0.437], ["N", 0.3333, 0.6667, 0.437], ["N", 0.3333, 0.1667, 0.437], ["N", 0.5, 0.5, 0.437], ["N", 0.6667, 0.8333, 0.437], ["N", 0.5, 0.0, 0.437], ["N", 0.6667, 0.3333, 0.437], ["N", 0.8333, 0.6667, 0.437], ["N", 0.8333, 0.1667, 0.437], ["Ga", 0.0, 0.5, 0.3934], ["Ga", 0.1667, 0.8333, 0.3934], ["Ga", 0.0, 0.0, 0.3934], ["Ga", 0.1667, 0.3333, 0.3934], ["Ga", 0.3333, 0.6667, 0.3934], ["Ga", 0.3333, 0.1667, 0.3934], ["Ga", 0.5, 0.5, 0.3934], ["Ga", 0.6667, 0.8333, 0.3934], ["Ga", 0.5, 0.0, 0.3934], ["Ga", 0.6667, 0.3333, 0.3934], ["Ga", 0.8333, 0.6667, 0.3934], ["Ga", 0.8333, 0.1667, 0.3934], ["N", 0.1667, 0.6667, 0.3792], ["N", 0.3333, 1.0, 0.3792], ["N", 0.1667, 0.1667, 0.3792], ["N", 0.3333, 0.5, 0.3792], ["N", 0.5, 0.8333, 0.3792], ["N", 0.5, 0.3333, 0.3792], ["N", 0.6667, 0.6667, 0.3792], ["N", 0.8333, 1.0, 0.3792], ["N", 0.6667, 0.1667, 0.3792], ["N", 0.8333, 0.5, 0.3792], ["N", 0.0, 0.8333, 0.3792], ["N", 1.0, 0.3333, 0.3792], ["H", 0.3333, 1.0, 0.3565], ["H", 0.1667, 0.1667, 0.3565], ["H", 0.3333, 0.5, 0.3565], ["H", 0.5, 0.8333, 0.3565], ["H", 0.6667, 0.6667, 0.3565], ["H", 0.6667, 0.1667, 0.3565], ["H", 0.8333, 0.5, 0.3565], ["H", 0.0, 0.8333, 0.3565], ["H", 1.0, 0.3333, 0.3565], ["Ga", 0.9984, 0.4988, 0.9989], ["Ga", 0.1634, 0.8307, 0.0013], ["Ga", 0.9903, 0.0001, 0.9972], ["Ga", 0.1751, 0.3347, 0.9994], ["Ga", 0.3289, 0.6662, 0.0016], ["Ga", 0.3236, 0.1541, 0.002], ["Ga", 0.5011, 0.4964, 0.0008], ["Ga", 0.6569, 0.8245, 0.9982], ["Ga", 0.495, 0.997, 0.0018], ["Ga", 0.6654, 0.3304, 0.0027], ["Ga", 0.8396, 0.6766, 0.0007], ["Ga", 0.8238, 0.1601, 0.9982], ["N", 0.162, 0.6624, 0.0152], ["N", 0.3292, 0.9935, 0.0161], ["N", 0.1587, 0.1627, 0.014], ["N", 0.3363, 0.5017, 0.0146], ["N", 0.4972, 0.8308, 0.0144], ["N", 0.4942, 0.3267, 0.0144], ["N", 0.6655, 0.6649, 0.014], ["N", 0.823, 0.9939, 0.0128], ["N", 0.6648, 0.1637, 0.0154], ["N", 0.8337, 0.5029, 0.0138], ["N", 0.0024, 0.8424, 0.0147], ["N", 0.9985, 0.328, 0.0115], ["Ga", 0.1659, 0.6661, 0.0582], ["Ga", 0.3328, 0.999, 0.0587], ["Ga", 0.1645, 0.1656, 0.0575], ["Ga", 0.3336, 0.5001, 0.058], ["Ga", 0.5004, 0.8331, 0.0579], ["Ga", 0.4991, 0.3325, 0.0581], ["Ga", 0.6667, 0.667, 0.0576], ["Ga", 0.8322, 0.9991, 0.0569], ["Ga", 0.6671, 0.166, 0.0583], ["Ga", 0.8343, 0.5012, 0.0576], ["Ga", 0.0008, 0.8355, 0.0578], ["Ga", 0.9997, 0.3324, 0.0566], ["N", 0.0, 0.5, 0.0721], ["N", 0.1667, 0.8333, 0.0721], ["N", 0.0, 0.0, 0.0721], ["N", 0.1667, 0.3333, 0.0721], ["N", 0.3333, 0.6667, 0.0721], ["N", 0.3333, 0.1667, 0.0721], ["N", 0.5, 0.5, 0.0721], ["N", 0.6667, 0.8333, 0.0721], ["N", 0.5, 0.0, 0.0721], ["N", 0.6667, 0.3333, 0.0721], ["N", 0.8333, 0.6667, 0.0721], ["N", 0.8333, 0.1667, 0.0721], ["Ga", 0.0, 0.5, 0.1157], ["Ga", 0.1667, 0.8333, 0.1157], ["Ga", 0.0, 0.0, 0.1157], ["Ga", 0.1667, 0.3333, 0.1157], ["Ga", 0.3333, 0.6667, 0.1157], ["Ga", 0.3333, 0.1667, 0.1157], ["Ga", 0.5, 0.5, 0.1157], ["Ga", 0.6667, 0.8333, 0.1157], ["Ga", 0.5, 0.0, 0.1157], ["Ga", 0.6667, 0.3333, 0.1157], ["Ga", 0.8333, 0.6667, 0.1157], ["Ga", 0.8333, 0.1667, 0.1157], ["N", 0.1667, 0.6667, 0.1299], ["N", 0.3333, 1.0, 0.1299], ["N", 0.1667, 0.1667, 0.1299], ["N", 0.3333, 0.5, 0.1299], ["N", 0.5, 0.8333, 0.1299], ["N", 0.5, 0.3333, 0.1299], ["N", 0.6667, 0.6667, 0.1299], ["N", 0.8333, 1.0, 0.1299], ["N", 0.6667, 0.1667, 0.1299], ["N", 0.8333, 0.5, 0.1299], ["N", 0.0, 0.8333, 0.1299], ["N", 1.0, 0.3333, 0.1299], ["Ga", 0.1667, 0.6667, 0.1735], ["Ga", 0.3333, 1.0, 0.1735], ["Ga", 0.1667, 0.1667, 0.1735], ["Ga", 0.3333, 0.5, 0.1735], ["Ga", 0.5, 0.8333, 0.1735], ["Ga", 0.5, 0.3333, 0.1735], ["Ga", 0.6667, 0.6667, 0.1735], ["Ga", 0.8333, 1.0, 0.1735], ["Ga", 0.6667, 0.1667, 0.1735], ["Ga", 0.8333, 0.5, 0.1735], ["Ga", 0.0, 0.8333, 0.1735], ["Ga", 1.0, 0.3333, 0.1735], ["N", 0.0, 0.5, 0.1877], ["N", 0.1667, 0.8333, 0.1877], ["N", 0.0, 0.0, 0.1877], ["N", 0.1667, 0.3333, 0.1877], ["N", 0.3333, 0.6667, 0.1877], ["N", 0.3333, 0.1667, 0.1877], ["N", 0.5, 0.5, 0.1877], ["N", 0.6667, 0.8333, 0.1877], ["N", 0.5, 0.0, 0.1877], ["N", 0.6667, 0.3333, 0.1877], ["N", 0.8333, 0.6667, 0.1877], ["N", 0.8333, 0.1667, 0.1877], ["Ga", 0.0, 0.5, 0.2313], ["Ga", 0.1667, 0.8333, 0.2313], ["Ga", 0.0, 0.0, 0.2313], ["Ga", 0.1667, 0.3333, 0.2313], ["Ga", 0.3333, 0.6667, 0.2313], ["Ga", 0.3333, 0.1667, 0.2313], ["Ga", 0.5, 0.5, 0.2313], ["Ga", 0.6667, 0.8333, 0.2313], ["Ga", 0.5, 0.0, 0.2313], ["Ga", 0.6667, 0.3333, 0.2313], ["Ga", 0.8333, 0.6667, 0.2313], ["Ga", 0.8333, 0.1667, 0.2313], ["N", 0.1667, 0.6667, 0.2456], ["N", 0.3333, 1.0, 0.2456], ["N", 0.1667, 0.1667, 0.2456], ["N", 0.3333, 0.5, 0.2456], ["N", 0.5, 0.8333, 0.2456], ["N", 0.5, 0.3333, 0.2456], ["N", 0.6667, 0.6667, 0.2456], ["N", 0.8333, 1.0, 0.2456], ["N", 0.6667, 0.1667, 0.2456], ["N", 0.8333, 0.5, 0.2456], ["N", 0.0, 0.8333, 0.2456], ["N", 1.0, 0.3333, 0.2456], ["H", 0.3333, 1.0, 0.2683], ["H", 0.1667, 0.1667, 0.2683], ["H", 0.3333, 0.5, 0.2683], ["H", 0.5, 0.8333, 0.2683], ["H", 0.6667, 0.6667, 0.2683], ["H", 0.6667, 0.1667, 0.2683], ["H", 0.8333, 0.5, 0.2683], ["H", 0.0, 0.8333, 0.2683], ["H", 1.0, 0.3333, 0.2683], ["O", 0.2886, 0.1212, 0.9619], ["Zr", 0.0137, 0.1594, 0.6931], ["O", 0.9253, 0.1229, 0.8972], ["O", 0.956, 0.307, 0.7835], ["O", 0.5275, 0.0434, 0.6647], ["O", 0.8013, 0.8195, 0.9028], ["O", 0.3816, 0.9426, 0.7749], ["Zr", 0.1772, 0.6647, 0.69], ["O", 0.1131, 0.8015, 0.7194], ["O", 0.8469, 0.3477, 0.8961], ["O", 0.7037, 0.3504, 0.6646], ["O", 0.0723, 0.7896, 0.7906], ["O", 0.6535, 0.9617, 0.7742], ["O", 0.3018, 0.6535, 0.844], ["Zr", 0.6527, 0.0047, 0.689], ["O", 0.7078, 0.1929, 0.7183], ["O", 0.2671, 0.8477, 0.9074], ["Zr", 0.6093, 0.1523, 0.9351], ["Zr", 0.7171, 0.7502, 0.8594], ["O", 0.1865, 0.1774, 0.9105], ["O", 0.2221, 0.3529, 0.9587], ["O", 0.7969, 0.1455, 0.9558], ["La", 0.0208, 0.317, 0.9319], ["O", 0.6751, 0.3243, 0.9618], ["O", 0.9114, 0.7364, 0.6677], ["La", 0.4919, 0.458, 0.7741], ["O", 0.4182, 0.4509, 0.9044], ["O", 0.0111, 0.4983, 0.9577], ["O", 0.4644, 0.4203, 0.7277], ["O", 0.4901, 0.0112, 0.9615], ["O", 0.5095, 0.4909, 0.9585], ["O", 0.5728, 0.701, 0.7601], ["O", 0.887, 0.7024, 0.8518], ["O", 0.4529, 0.2508, 0.8023], ["Zr", 0.0937, 0.1552, 0.8708], ["La", 0.0671, 0.9079, 0.9255], ["O", 0.0177, 0.5094, 0.6652], ["O", 0.3256, 0.6529, 0.6656], ["Zr", 0.1727, 0.682, 0.8118], ["O", 0.9491, 0.0044, 0.9554], ["La", 0.7694, 0.1474, 0.8613], ["O", 0.1085, 0.0603, 0.7151], ["O", 0.2668, 0.3282, 0.8534], ["O", 0.6976, 0.2237, 0.7815], ["Zr", 0.3549, 0.5329, 0.868], ["Zr", 0.3552, 0.2843, 0.9356], ["O", 0.5277, 0.0801, 0.8426], ["Zr", 0.7757, 0.855, 0.7732], ["Zr", 0.0739, 0.212, 0.7989], ["O", 0.6999, 0.5076, 0.8838], ["Zr", 0.04, 0.8667, 0.8296], ["O", 0.1479, 0.8049, 0.961], ["O", 0.2866, 0.1106, 0.6659], ["O", 0.5027, 0.4741, 0.6656], ["O", 0.9859, 0.6424, 0.9079], ["Zr", 0.133, 0.4735, 0.7525], ["O", 0.0252, 0.5567, 0.7747], ["O", 0.8445, 0.1777, 0.6681], ["La", 0.4923, 0.2866, 0.6906], ["O", 0.536, 0.5704, 0.8459], ["Zr", 0.8844, 0.5233, 0.8707], ["O", 0.7685, 0.5213, 0.7789], ["O", 0.1273, 0.0638, 0.8085], ["Zr", 0.8107, 0.151, 0.7521], ["O", 0.2268, 0.5382, 0.9077], ["O", 0.6412, 0.025, 0.9062], ["O", 0.4997, 0.8634, 0.7172], ["O", 0.7709, 0.478, 0.718], ["O", 0.1965, 0.8225, 0.6629], ["O", 0.9865, 0.01, 0.6627], ["La", 0.748, 0.5282, 0.9345], ["O", 0.9843, 0.1987, 0.8385], ["O", 0.8604, 0.7155, 0.9608], ["O", 0.211, 0.8414, 0.8393], ["O", 0.7363, 0.3602, 0.8391], ["O", 0.6808, 0.9031, 0.8536], ["Zr", 0.7723, 0.9531, 0.9281], ["O", 0.0031, 0.5272, 0.8331], ["Zr", 0.086, 0.9105, 0.6817], ["Zr", 0.8502, 0.3738, 0.6943], ["O", 0.1519, 0.3116, 0.6683], ["O", 0.0742, 0.9718, 0.8696], ["O", 0.4976, 0.235, 0.912], ["O", 0.2851, 0.6099, 0.7245], ["O", 0.0214, 0.5329, 0.7205], ["Zr", 0.5097, 0.1111, 0.7999], ["O", 0.8896, 0.7965, 0.7487], ["O", 0.227, 0.3666, 0.7746], ["O", 0.9366, 0.0646, 0.7713], ["O", 0.6233, 0.7986, 0.9557], ["O", 0.8223, 0.8283, 0.814], ["Zr", 0.1665, 0.6749, 0.932], ["O", 0.4982, 0.7125, 0.8948], ["O", 0.6449, 0.8395, 0.6667], ["O", 0.9968, 0.2936, 0.7257], ["La", 0.5137, 0.3328, 0.8608], ["Zr", 0.9139, 0.6241, 0.744], ["Zr", 0.4573, 0.8095, 0.7587], ["O", 0.2911, 0.6487, 0.7816], ["La", 0.4157, 0.8696, 0.8719], ["O", 0.8107, 0.02, 0.7194], ["Zr", 0.439, 0.613, 0.9342], ["La", 0.4892, 0.6291, 0.6967], ["O", 0.3236, 0.6683, 0.9599], ["Zr", 0.8432, 0.4147, 0.7999], ["La", 0.1515, 0.9727, 0.7575]]}, "structure_after_r2scan": {"lattice_angstrom": [[9.567, 5.524, 0.0], [-9.567, 5.524, 0.0], [0.0, 0.0, 44.911]], "sites_fractional": [["Ga", 0.0039, 0.5027, 0.6232], ["Ga", 0.1758, 0.8344, 0.6218], ["Ga", 0.9997, 0.0066, 0.6221], ["Ga", 0.1708, 0.3363, 0.6266], ["Ga", 0.3375, 0.668, 0.6235], ["Ga", 0.3258, 0.1579, 0.6255], ["Ga", 0.5049, 0.4989, 0.6246], ["Ga", 0.6673, 0.8368, 0.6262], ["Ga", 0.5045, 0.0075, 0.6248], ["Ga", 0.6754, 0.3385, 0.6239], ["Ga", 0.8489, 0.6812, 0.6293], ["Ga", 0.8375, 0.1724, 0.6253], ["N", 0.1705, 0.6662, 0.6091], ["N", 0.3385, 0.002, 0.6092], ["N", 0.1691, 0.1717, 0.6099], ["N", 0.3379, 0.5006, 0.6108], ["N", 0.5021, 0.8374, 0.6107], ["N", 0.5003, 0.3281, 0.6117], ["N", 0.6748, 0.6715, 0.6129], ["N", 0.8307, 0.0028, 0.6104], ["N", 0.6737, 0.1723, 0.6099], ["N", 0.8396, 0.5108, 0.6112], ["N", 0.0098, 0.8422, 0.6101], ["N", 0.0042, 0.3359, 0.6107], ["Ga", 0.1672, 0.6664, 0.5662], ["Ga", 0.3346, 0.0009, 0.5664], ["Ga", 0.1676, 0.168, 0.5669], ["Ga", 0.3333, 0.4993, 0.5673], ["Ga", 0.5005, 0.8343, 0.5673], ["Ga", 0.4996, 0.3319, 0.5676], ["Ga", 0.6688, 0.6679, 0.5683], ["Ga", 0.8321, 0.0004, 0.567], ["Ga", 0.6678, 0.1673, 0.5669], ["Ga", 0.8342, 0.5025, 0.5675], ["Ga", 0.0005, 0.8338, 0.5669], ["Ga", 0.0006, 0.3331, 0.5672], ["N", 0.0, 0.5, 0.5527], ["N", 0.1667, 0.8333, 0.5527], ["N", 0.0, 0.0, 0.5527], ["N", 0.1667, 0.3333, 0.5527], ["N", 0.3333, 0.6667, 0.5527], ["N", 0.3333, 0.1667, 0.5527], ["N", 0.5, 0.5, 0.5527], ["N", 0.6667, 0.8333, 0.5527], ["N", 0.5, 0.0, 0.5527], ["N", 0.6667, 0.3333, 0.5527], ["N", 0.8333, 0.6667, 0.5527], ["N", 0.8333, 0.1667, 0.5527], ["Ga", 0.0, 0.5, 0.5091], ["Ga", 0.1667, 0.8333, 0.5091], ["Ga", 0.0, 0.0, 0.5091], ["Ga", 0.1667, 0.3333, 0.5091], ["Ga", 0.3333, 0.6667, 0.5091], ["Ga", 0.3333, 0.1667, 0.5091], ["Ga", 0.5, 0.5, 0.5091], ["Ga", 0.6667, 0.8333, 0.5091], ["Ga", 0.5, 0.0, 0.5091], ["Ga", 0.6667, 0.3333, 0.5091], ["Ga", 0.8333, 0.6667, 0.5091], ["Ga", 0.8333, 0.1667, 0.5091], ["N", 0.1667, 0.6667, 0.4948], ["N", 0.3333, 1.0, 0.4948], ["N", 0.1667, 0.1667, 0.4948], ["N", 0.3333, 0.5, 0.4948], ["N", 0.5, 0.8333, 0.4948], ["N", 0.5, 0.3333, 0.4948], ["N", 0.6667, 0.6667, 0.4948], ["N", 0.8333, 1.0, 0.4948], ["N", 0.6667, 0.1667, 0.4948], ["N", 0.8333, 0.5, 0.4948], ["N", 0.0, 0.8333, 0.4948], ["N", 1.0, 0.3333, 0.4948], ["Ga", 0.1667, 0.6667, 0.4512], ["Ga", 0.3333, 1.0, 0.4512], ["Ga", 0.1667, 0.1667, 0.4512], ["Ga", 0.3333, 0.5, 0.4512], ["Ga", 0.5, 0.8333, 0.4512], ["Ga", 0.5, 0.3333, 0.4512], ["Ga", 0.6667, 0.6667, 0.4512], ["Ga", 0.8333, 1.0, 0.4512], ["Ga", 0.6667, 0.1667, 0.4512], ["Ga", 0.8333, 0.5, 0.4512], ["Ga", 0.0, 0.8333, 0.4512], ["Ga", 1.0, 0.3333, 0.4512], ["N", 0.0, 0.5, 0.437], ["N", 0.1667, 0.8333, 0.437], ["N", 0.0, 0.0, 0.437], ["N", 0.1667, 0.3333, 0.437], ["N", 0.3333, 0.6667, 0.437], ["N", 0.3333, 0.1667, 0.437], ["N", 0.5, 0.5, 0.437], ["N", 0.6667, 0.8333, 0.437], ["N", 0.5, 0.0, 0.437], ["N", 0.6667, 0.3333, 0.437], ["N", 0.8333, 0.6667, 0.437], ["N", 0.8333, 0.1667, 0.437], ["Ga", 0.0, 0.5, 0.3934], ["Ga", 0.1667, 0.8333, 0.3934], ["Ga", 0.0, 0.0, 0.3934], ["Ga", 0.1667, 0.3333, 0.3934], ["Ga", 0.3333, 0.6667, 0.3934], ["Ga", 0.3333, 0.1667, 0.3934], ["Ga", 0.5, 0.5, 0.3934], ["Ga", 0.6667, 0.8333, 0.3934], ["Ga", 0.5, 0.0, 0.3934], ["Ga", 0.6667, 0.3333, 0.3934], ["Ga", 0.8333, 0.6667, 0.3934], ["Ga", 0.8333, 0.1667, 0.3934], ["N", 0.1667, 0.6667, 0.3792], ["N", 0.3333, 1.0, 0.3792], ["N", 0.1667, 0.1667, 0.3792], ["N", 0.3333, 0.5, 0.3792], ["N", 0.5, 0.8333, 0.3792], ["N", 0.5, 0.3333, 0.3792], ["N", 0.6667, 0.6667, 0.3792], ["N", 0.8333, 1.0, 0.3792], ["N", 0.6667, 0.1667, 0.3792], ["N", 0.8333, 0.5, 0.3792], ["N", 0.0, 0.8333, 0.3792], ["N", 1.0, 0.3333, 0.3792], ["H", 0.3333, 1.0, 0.3565], ["H", 0.1667, 0.1667, 0.3565], ["H", 0.3333, 0.5, 0.3565], ["H", 0.5, 0.8333, 0.3565], ["H", 0.6667, 0.6667, 0.3565], ["H", 0.6667, 0.1667, 0.3565], ["H", 0.8333, 0.5, 0.3565], ["H", 0.0, 0.8333, 0.3565], ["H", 1.0, 0.3333, 0.3565], ["Ga", 0.0031, 0.5003, 0.9993], ["Ga", 0.1624, 0.8322, 0.0008], ["Ga", 0.9883, 0.9976, 0.997], ["Ga", 0.172, 0.3308, 0.0009], ["Ga", 0.3316, 0.6651, 0.0016], ["Ga", 0.3271, 0.1567, 0.0], ["Ga", 0.4979, 0.4975, 1.0], ["Ga", 0.6587, 0.8276, 0.9985], ["Ga", 0.4986, 0.9934, 0.0042], ["Ga", 0.6544, 0.3185, 0.0007], ["Ga", 0.8326, 0.6683, 0.998], ["Ga", 0.8308, 0.1651, 0.9993], ["N", 0.1647, 0.6657, 0.0148], ["N", 0.3304, 0.9954, 0.0155], ["N", 0.16, 0.1576, 0.0136], ["N", 0.334, 0.4997, 0.0151], ["N", 0.4979, 0.8259, 0.016], ["N", 0.4929, 0.3285, 0.0141], ["N", 0.6651, 0.6647, 0.0132], ["N", 0.8244, 0.9955, 0.0135], ["N", 0.6673, 0.1632, 0.0159], ["N", 0.8287, 0.4942, 0.0117], ["N", 0.9957, 0.8348, 0.0135], ["N", 0.0018, 0.3318, 0.0131], ["Ga", 0.1665, 0.6667, 0.058], ["Ga", 0.3324, 0.9995, 0.0584], ["Ga", 0.1651, 0.1645, 0.0573], ["Ga", 0.3338, 0.5002, 0.0581], ["Ga", 0.5004, 0.8318, 0.0586], ["Ga", 0.4988, 0.3328, 0.0577], ["Ga", 0.6668, 0.667, 0.0571], ["Ga", 0.8321, 0.9991, 0.0571], ["Ga", 0.6678, 0.1668, 0.0585], ["Ga", 0.8328, 0.4997, 0.0566], ["Ga", 0.9991, 0.8342, 0.0571], ["Ga", 0.0002, 0.3332, 0.0572], ["N", 0.0, 0.5, 0.0721], ["N", 0.1667, 0.8333, 0.0721], ["N", 0.0, 0.0, 0.0721], ["N", 0.1667, 0.3333, 0.0721], ["N", 0.3333, 0.6667, 0.0721], ["N", 0.3333, 0.1667, 0.0721], ["N", 0.5, 0.5, 0.0721], ["N", 0.6667, 0.8333, 0.0721], ["N", 0.5, 0.0, 0.0721], ["N", 0.6667, 0.3333, 0.0721], ["N", 0.8333, 0.6667, 0.0721], ["N", 0.8333, 0.1667, 0.0721], ["Ga", 0.0, 0.5, 0.1157], ["Ga", 0.1667, 0.8333, 0.1157], ["Ga", 0.0, 0.0, 0.1157], ["Ga", 0.1667, 0.3333, 0.1157], ["Ga", 0.3333, 0.6667, 0.1157], ["Ga", 0.3333, 0.1667, 0.1157], ["Ga", 0.5, 0.5, 0.1157], ["Ga", 0.6667, 0.8333, 0.1157], ["Ga", 0.5, 0.0, 0.1157], ["Ga", 0.6667, 0.3333, 0.1157], ["Ga", 0.8333, 0.6667, 0.1157], ["Ga", 0.8333, 0.1667, 0.1157], ["N", 0.1667, 0.6667, 0.1299], ["N", 0.3333, 1.0, 0.1299], ["N", 0.1667, 0.1667, 0.1299], ["N", 0.3333, 0.5, 0.1299], ["N", 0.5, 0.8333, 0.1299], ["N", 0.5, 0.3333, 0.1299], ["N", 0.6667, 0.6667, 0.1299], ["N", 0.8333, 1.0, 0.1299], ["N", 0.6667, 0.1667, 0.1299], ["N", 0.8333, 0.5, 0.1299], ["N", 0.0, 0.8333, 0.1299], ["N", 1.0, 0.3333, 0.1299], ["Ga", 0.1667, 0.6667, 0.1735], ["Ga", 0.3333, 1.0, 0.1735], ["Ga", 0.1667, 0.1667, 0.1735], ["Ga", 0.3333, 0.5, 0.1735], ["Ga", 0.5, 0.8333, 0.1735], ["Ga", 0.5, 0.3333, 0.1735], ["Ga", 0.6667, 0.6667, 0.1735], ["Ga", 0.8333, 1.0, 0.1735], ["Ga", 0.6667, 0.1667, 0.1735], ["Ga", 0.8333, 0.5, 0.1735], ["Ga", 0.0, 0.8333, 0.1735], ["Ga", 1.0, 0.3333, 0.1735], ["N", 0.0, 0.5, 0.1877], ["N", 0.1667, 0.8333, 0.1877], ["N", 0.0, 0.0, 0.1877], ["N", 0.1667, 0.3333, 0.1877], ["N", 0.3333, 0.6667, 0.1877], ["N", 0.3333, 0.1667, 0.1877], ["N", 0.5, 0.5, 0.1877], ["N", 0.6667, 0.8333, 0.1877], ["N", 0.5, 0.0, 0.1877], ["N", 0.6667, 0.3333, 0.1877], ["N", 0.8333, 0.6667, 0.1877], ["N", 0.8333, 0.1667, 0.1877], ["Ga", 0.0, 0.5, 0.2313], ["Ga", 0.1667, 0.8333, 0.2313], ["Ga", 0.0, 0.0, 0.2313], ["Ga", 0.1667, 0.3333, 0.2313], ["Ga", 0.3333, 0.6667, 0.2313], ["Ga", 0.3333, 0.1667, 0.2313], ["Ga", 0.5, 0.5, 0.2313], ["Ga", 0.6667, 0.8333, 0.2313], ["Ga", 0.5, 0.0, 0.2313], ["Ga", 0.6667, 0.3333, 0.2313], ["Ga", 0.8333, 0.6667, 0.2313], ["Ga", 0.8333, 0.1667, 0.2313], ["N", 0.1667, 0.6667, 0.2456], ["N", 0.3333, 1.0, 0.2456], ["N", 0.1667, 0.1667, 0.2456], ["N", 0.3333, 0.5, 0.2456], ["N", 0.5, 0.8333, 0.2456], ["N", 0.5, 0.3333, 0.2456], ["N", 0.6667, 0.6667, 0.2456], ["N", 0.8333, 1.0, 0.2456], ["N", 0.6667, 0.1667, 0.2456], ["N", 0.8333, 0.5, 0.2456], ["N", 0.0, 0.8333, 0.2456], ["N", 1.0, 0.3333, 0.2456], ["H", 0.3333, 1.0, 0.2683], ["H", 0.1667, 0.1667, 0.2683], ["H", 0.3333, 0.5, 0.2683], ["H", 0.5, 0.8333, 0.2683], ["H", 0.6667, 0.6667, 0.2683], ["H", 0.6667, 0.1667, 0.2683], ["H", 0.8333, 0.5, 0.2683], ["H", 0.0, 0.8333, 0.2683], ["H", 1.0, 0.3333, 0.2683], ["O", 0.3329, 0.1401, 0.9586], ["Zr", 0.0138, 0.1708, 0.6927], ["O", 0.9154, 0.1341, 0.8979], ["O", 0.9668, 0.3333, 0.7826], ["O", 0.5285, 0.0442, 0.6648], ["O", 0.7874, 0.8556, 0.9025], ["O", 0.3817, 0.9238, 0.7849], ["Zr", 0.1779, 0.6663, 0.6888], ["O", 0.1033, 0.8201, 0.7214], ["O", 0.897, 0.3914, 0.8945], ["O", 0.7019, 0.3533, 0.6649], ["O", 0.0786, 0.8251, 0.794], ["O", 0.66, 0.9764, 0.7739], ["O", 0.313, 0.6769, 0.8411], ["Zr", 0.6541, 0.0113, 0.6902], ["O", 0.7091, 0.2021, 0.7191], ["O", 0.3314, 0.8957, 0.9138], ["Zr", 0.4823, 0.0887, 0.9347], ["Zr", 0.7015, 0.7851, 0.8612], ["O", 0.189, 0.2423, 0.9066], ["O", 0.2095, 0.3312, 0.9609], ["O", 0.8403, 0.1704, 0.9578], ["La", 0.0459, 0.3368, 0.9293], ["O", 0.6227, 0.2764, 0.9602], ["O", 0.9155, 0.7427, 0.6676], ["La", 0.4841, 0.4625, 0.7747], ["O", 0.4338, 0.4755, 0.9024], ["O", 0.0249, 0.5137, 0.9575], ["O", 0.4665, 0.4334, 0.727], ["O", 0.5059, 0.9802, 0.9647], ["O", 0.4929, 0.4974, 0.958], ["O", 0.5756, 0.7115, 0.7644], ["O", 0.8845, 0.7284, 0.859], ["O", 0.4353, 0.2423, 0.7944], ["Zr", 0.0849, 0.1677, 0.8688], ["La", 0.9933, 0.8627, 0.9233], ["O", 0.0167, 0.5108, 0.6648], ["O", 0.3251, 0.6552, 0.6647], ["Zr", 0.1873, 0.7214, 0.8088], ["O", 0.9427, 0.9907, 0.9564], ["La", 0.7677, 0.1836, 0.8647], ["O", 0.1146, 0.0796, 0.7144], ["O", 0.2455, 0.3518, 0.8477], ["O", 0.7057, 0.2376, 0.7835], ["Zr", 0.3523, 0.5495, 0.866], ["Zr", 0.3544, 0.308, 0.9336], ["O", 0.5277, 0.1188, 0.8438], ["Zr", 0.7761, 0.8712, 0.7775], ["Zr", 0.0809, 0.2438, 0.8029], ["O", 0.7209, 0.503, 0.8909], ["Zr", 0.0413, 0.8846, 0.8353], ["O", 0.1508, 0.8208, 0.9602], ["O", 0.2897, 0.1159, 0.6659], ["O", 0.5018, 0.4806, 0.6653], ["O", 0.0292, 0.6704, 0.9061], ["Zr", 0.1333, 0.4891, 0.7526], ["O", 0.0312, 0.5873, 0.7735], ["O", 0.8433, 0.1809, 0.6678], ["La", 0.4917, 0.2954, 0.6909], ["O", 0.541, 0.588, 0.8461], ["Zr", 0.905, 0.5556, 0.8696], ["O", 0.7705, 0.5354, 0.7784], ["O", 0.113, 0.088, 0.8188], ["Zr", 0.8182, 0.1661, 0.7527], ["O", 0.2532, 0.5737, 0.9062], ["O", 0.6308, 0.0618, 0.9091], ["O", 0.5021, 0.8718, 0.7189], ["O", 0.7724, 0.4905, 0.7173], ["O", 0.1958, 0.8274, 0.6634], ["O", 0.9877, 0.0162, 0.6631], ["La", 0.7943, 0.4682, 0.9367], ["O", 0.9676, 0.2201, 0.8398], ["O", 0.8402, 0.6733, 0.9572], ["O", 0.2091, 0.8561, 0.8432], ["O", 0.7525, 0.3929, 0.8396], ["O", 0.6627, 0.9354, 0.851], ["Zr", 0.7644, 0.9955, 0.9308], ["O", 0.015, 0.5659, 0.8308], ["Zr", 0.0886, 0.9196, 0.6825], ["Zr", 0.8506, 0.3833, 0.6951], ["O", 0.1523, 0.3185, 0.6673], ["O", 0.0797, 0.9903, 0.8753], ["O", 0.4604, 0.2338, 0.9062], ["O", 0.2846, 0.6146, 0.7229], ["O", 0.0227, 0.5477, 0.72], ["Zr", 0.5133, 0.1219, 0.8003], ["O", 0.8848, 0.8123, 0.7516], ["O", 0.2273, 0.3764, 0.7736], ["O", 0.9473, 0.083, 0.7741], ["O", 0.6322, 0.8137, 0.9558], ["O", 0.8222, 0.8493, 0.8186], ["Zr", 0.194, 0.7051, 0.9329], ["O", 0.5139, 0.7366, 0.8905], ["O", 0.6465, 0.847, 0.6673], ["O", 0.9952, 0.3071, 0.7246], ["La", 0.532, 0.3648, 0.8632], ["Zr", 0.9134, 0.641, 0.7429], ["Zr", 0.4621, 0.8138, 0.7605], ["O", 0.2871, 0.6506, 0.7803], ["La", 0.4261, 0.8905, 0.8681], ["O", 0.817, 0.0339, 0.7199], ["Zr", 0.4675, 0.6428, 0.9319], ["La", 0.4883, 0.6345, 0.697], ["O", 0.3331, 0.6665, 0.9599], ["Zr", 0.8535, 0.4379, 0.7996], ["La", 0.1266, 0.9972, 0.7593]]}, "definitions": "The barrier for holes is the channel's valence edge less the insulator's, and that for electrons is the insulator's conduction edge less the channel's. By our own rule, the glass's valence edge passes over one filled level for every 20 anions, which in oxides usually puts it 0.2 to 0.7 eV under the highest, and with nitrogen can put it further. Its conduction edge passes over up to as many empty levels that are spread over fewer than ten atoms.", "run_times": ["r²SCAN and HSE06 on the channel's crystal (4 atoms): 11 s on 16 vCPUs (Intel Xeon).", "melt, quench and vibrations of the glass with PET-MAD, 6 runs (97 atoms): 1,274 to 2,112 s each on 4 vCPUs (AMD EPYC, Intel Xeon).", "r²SCAN relaxation of the glass in the DFT code, 6 runs (97 atoms): 145 to 419 s each on 16 vCPUs (AMD EPYC).", "levels of the glass in the DFT code, once with HSE06 and twice with dielectric-dependent PBE0, 6 runs (97 atoms): 240 to 477 s each on 16 vCPUs (AMD EPYC, Intel Xeon).", "melt and quench of the insulator on the channel with PET-MAD, 10 runs (274 atoms): 848 to 3,714 s each on 16 vCPUs (AMD EPYC).", "r²SCAN relaxation of the stack in the DFT code, 10 runs (364 atoms): 398 to 712 s each on 16 vCPUs (Intel Xeon)."]}